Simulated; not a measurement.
{"formula": "Y6Pd5Pt", "space_group": "Cmmm", "property": "electric field gradients and quadrupole couplings", "method": {"name": "r²SCAN", "program": "our DFT code", "known_error": "These runs use's own PAW data, which differ from the ground state's."}, "notes": ["The gradients are for atoms at rest. Vzz is the tensor's principal value of largest size. A coupling is the size of eQVzz/h, for the isotope's tabulated quadrupole moment Q (Stone, IAEA, INDC(NDS)-0833, 2021). A site's number counts its element's sites in the structure's order.", "Spin–orbit coupling is left out, which can move the gradients at and beside Pt. In our tests it moved some heavy elements' by next to nothing, and Bi's in Bi₂Se₃ by over half.", "We haven't compared a gradient at Pt with measurement, so the known error doesn't cover it."], "caution": "Some of these results are doubtful; see the notes after them.", "values": {"sites": {"Y1": {"Vzz_1e21_V_per_m2": 1.07, "asymmetry": 0.86}, "Y2": {"Vzz_1e21_V_per_m2": null}, "Pd1": {"Vzz_1e21_V_per_m2": -0.65, "asymmetry": 0.48, "isotope": "105Pd", "quadrupole_coupling_size_MHz": 10.4, "highest_NQR_line_MHz": 2.98}, "Pd2": {"Vzz_1e21_V_per_m2": 0.38, "asymmetry": 0.68, "isotope": "105Pd", "quadrupole_coupling_size_MHz": 5.99, "highest_NQR_line_MHz": 1.67}, "Pd3": {"Vzz_1e21_V_per_m2": 0.4, "asymmetry": 0.5, "isotope": "105Pd", "quadrupole_coupling_size_MHz": 6.36, "highest_NQR_line_MHz": 1.83}, "Pt": {"Vzz_1e21_V_per_m2": -1.27, "asymmetry": 0.05, "Vzz_axis": "along a"}}}, "structure": {"cell": {"a": 4.942, "b": 14.835, "c": 6.992}, "sites": [["Y", "4k", 0, 0, 0.2528], ["Y", "8n", 0, 0.3345, 0.2509], ["Pd", "2b", 0.5, 0, 0], ["Pd", "4i", 0, 0.1654, 0], ["Pd", "4j", 0, 0.1698, 0.5], ["Pt", "2c", 0.5, 0, 0.5]], "relaxed_in": "r²SCAN", "starting_structure": "a calculated one from the Alexandria database"}, "ground_state": {"method": "r²SCAN", "program": "our DFT code", "energy_above_hull_meV_per_atom": 39, "magnetic_order": "none"}, "notes_on_the_results": {"notes": ["In 10²¹ V/m², Vzz comes out as −0.6 (asymmetry 0.40) at Y2. That isn't given as a value, since it changes much with the k-points.", "At Pt, a coarser mesh of k-points changes the gradient by 21%.", "By Löwdin's projections in our DFT code, Pt's d orbitals hold 9.03 electrons, and dxy + dx²−y² − (dxz + dyz)/2 − dz² is 0.00, with z along the axis of Vzz. These counts move charge from anions to cations, so they compare only between sites with like neighbours, and to about 0.03 electron. A positive imbalance makes Vzz more positive, but uneven p orbitals, which aren't counted, often outweigh it.", "The gradient at Pd1, Pd2, Pd3 and Pt is what is left of large parts that cancel. In our repeats of gradients over 0.3 × 10²¹ V/m² that passed our other checks, our DFT code's and VASP's sizes differed by over a quarter at 3 of 36 sites of Pd.", "At Y1, Pd1, Pd2 and Pd3, a coarser mesh of k-points may change the gradient by up to a quarter, or by 0.04 × 10²¹ V/m² where it is small.", "Where the asymmetry is near 1, Vzz's sign and axis say little."]}, "run_times": {"this_property": ["Our DFT code, r²SCAN single point with electric field gradients (12 atoms, 756 k-points): 2.3 min on 4 vCPUs (Intel Xeon).", "Our DFT code, r²SCAN single point with electric field gradients on a coarser k-mesh as a check (12 atoms, 360 k-points): 26 s on 4 vCPUs (Intel Xeon).", "Our DFT code, r²SCAN single point (12 atoms, 360 k-points): 14 s on 16 vCPUs (AMD EPYC).", "Together these used 15 vCPU-minutes."]}}